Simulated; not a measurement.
{"formula": "Na2UF6", "space_group": "Immm", "property": "orbital make-up of the electronic states", "method": {"name": "r²SCAN+U (U = 1 eV on uranium), with Löwdin's projections of the states", "program": "dft", "known_error": "We haven't tested it with a U on an f shell, and without a U another choice of orbitals often changes a share by 10 to 60% of itself, and typically moves a centre by 0.1 eV, or by 0.3 for an early metal's d and 0.7 for a metal's p."}, "notes": ["The DFT code projects the states on free atoms' orbitals, made orthogonal by Löwdin's method, and our own script averages over energy, so counts and shares are approximate.", "A shell's centre is the mean energy of the middle 80% of its filled states, over all its element's atoms, and its marks are the means around their 10% and 90% points. Its count includes its share of the bonds, so a formally empty shell has one too.", "What a shell has below the lowest energy that is counted, as in the 2s bands of N, O and F, is left out, so its count can be short.", "Energies are from the valence-band top, and states are counted down to −12 eV. A shell may have gaps between its marks, so its centre is a mean and needn't be a level. Weight in a distant band can pull a mark far out, and the centre too.", "The U lowers the filled states of the shell that it acts on and raises the empty ones, so these figures depend on its size.", "In reality the 5f states of U are much changed by spin–orbit coupling and by correlation, which are left out, so their figures are only a rough guide.", "The shares of the highest filled and the lowest empty state are means over any states that are degenerate with them. Those within 0.3 eV can differ, since a flatter band nearby can outweigh that state.", "The rest of the states lies in shells that aren't named, such as most elements' outer s, or in no orbital, as between the atoms. Most metals' empty p shells aren't projected on, so their neighbours' counts and shares take in part of that weight.", "The d shell of U is wide enough to take in part of the neighbours' states, so its weight in the filled states can be too high.", "The remaining notes are on the crystal's structure and ground state.", "A real form can lie above another if it is made at high pressure or temperature. DFT can also misrank two forms, as r²SCAN puts rutile above anatase, and hcp Co above bcc.", "The ground state's moments on uranium are the spins alone, without the orbital moments that spin–orbit coupling brings. The real moments on uranium, and their order, may be quite different, or they may vanish.", "In our tests on UO₂, CeO₂ and CeF₃, the gap in r²SCAN+U was about 1 to 3 eV too narrow (against the measured gaps in Chen and Kaltsoyannis, J. Phys. Chem. C 126, 11426, 2022; Lukens et al., Chemical Science, 2023; and Itoh et al., Journal of Luminescence, 2009).", "With spin–orbit coupling a gap in r²SCAN+U is usually too narrow, so it needn't be nearer the real one than the gap without.", "r²SCAN+U can choose the wrong magnetic order, or give one to a crystal that really has none."], "caution": "The crystal's structure or ground state is in some doubt; see the notes after the results.", "structure": {"cell": {"a": 4.044, "b": 5.514, "c": 11.193}, "sites": [["Na", "4i", 0, 0, 0.3302], ["U", "2a", 0, 0, 0], ["F", "4h", 0, 0.2709, 0.5], ["F", "8l", 0, 0.2468, 0.1552]], "relaxed_in": "r²SCAN+U (U = 1 eV on uranium)", "starting_structure": "a calculated one from the Materials Project"}, "values": {"filled_shells": {"U 6d": {"electrons_per_atom": 1.1, "centre_eV": -5.75, "lower_mark_eV": -6.3, "upper_mark_eV": -4.7}, "U 5f": {"electrons_per_atom": 2.6, "centre_eV": -1.11, "lower_mark_eV": -5.0, "upper_mark_eV": 0.0}, "F 2p": {"electrons_per_atom": 5.5, "centre_eV": -4.66, "lower_mark_eV": -5.9, "upper_mark_eV": -3.7}}, "shares_within_0.3_eV_of_the_valence_band_top_percent": {"U 5f": 93, "F 2p": 6, "the rest": 1}, "shares_within_0.3_eV_of_the_conduction_band_bottom_percent": {"U 5f": 93, "F 2p": 6, "the rest": 1}, "shares_of_the_highest_filled_state_percent": {"U 5f": 91, "F 2p": 8, "the rest": 1}, "shares_of_the_lowest_empty_state_percent": {"U 5f": 95, "F 2p": 4, "the rest": 1}}, "ground_state": {"method": "r²SCAN+U", "program": "dft", "energy_above_hull_meV_per_atom": 12, "magnetic_order": "antiferromagnetic"}, "notes_on_the_results": {"notes": ["The remaining notes are on the crystal's structure and ground state.", "The crystal lies 12 meV per atom above another structure of this formula, a measured one (COD 1001038) in space group P3.", "The electrons with a U may settle in several states, and this is the lowest that a search found in this cell."]}, "run_times": {"this_property": ["r²SCAN+U single point with density of states (18 atoms, 100 k-points, 900-point k-mesh for the density of states, spin-polarised): 47 s on 16 vCPUs (AMD EPYC)."]}}